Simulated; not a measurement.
{"formula": "Sr5Pt2Ag2", "space_group": "Cmce", "property": "plasma frequency and Fermi velocity", "method": {"name": "r²SCAN", "program": "The DFT code and BoltzTraP2 26.3.1", "known_error": "In our tests on 28 metals, its plasma frequencies missed the measured ones by 13% in the median and were mostly too high, most of all in the magnets Fe and FeSn, at 1.7 and 2.6 times the measured."}, "notes": ["BoltzTraP2 interpolated the bands from 475 irreducible k-points. The sums over the Fermi surface are at 300 K, without spin–orbit coupling. The plasma frequency is Drude's, unscreened. All electrons are taken to have one mean free path λ, which isn't calculated. Correlations that make electrons heavier are left out."], "structure": {"cell": {"a": 16.303, "b": 8.21, "c": 8.217}, "sites": [["Sr", "4a", 0, 0, 0], ["Sr", "16g", 0.1282, 0.1709, 0.3315], ["Pt", "8f", 0, 0.1218, 0.6225], ["Ag", "8d", 0.2076, 0, 0]], "relaxed_in": "r²SCAN", "starting_structure": "a calculated one from the Alexandria database"}, "values": {"plasma_frequency_eV": 2.27, "rms_fermi_velocity_1e5_m_per_s": 3.55, "resistivity_times_mean_free_path_1e-16_ohm_m2": 37.9, "lowest_plasma_frequency_eV": 2.03, "highest_plasma_frequency_eV": 2.49, "resistivity_times_mean_free_path_along_best_axis_1e-16_ohm_m2": 33.8, "resistivity_times_mean_free_path_along_worst_axis_1e-16_ohm_m2": 45.8}, "ground_state": {"method": "r²SCAN", "program": "dft", "energy_above_hull_meV_per_atom": 38, "magnetic_order": "none"}, "notes_on_the_results": {"notes": ["The plasma frequency is 2.49 eV along a, 2.28 along c and 2.03 along b, with a root mean square of 2.27. On their own k-mesh, these sums have 0.48 states per eV and atom at the Fermi level.", "The resistivity times λ is 33.8 × 10⁻¹⁶ Ω m² along a, 35.9 along c and 45.8 along b, with a harmonic mean of 37.9."]}, "run_times": {"this_property": ["r²SCAN single point with band energies, 7 runs (18 atoms, 90 k-points): from 31 s (bands at 83 k-points) to 2.2 min (bands at 320 k-points) on 16 vCPUs (Intel Xeon), summing to 8.9 min.", "BoltzTraP2, band interpolation and Boltzmann transport, 4 runs (18 atoms): from 2 s (6 bands, 36 irreducible k-points) to 3 s (9 bands, 475 irreducible k-points) on 4 vCPUs (Intel Xeon), summing to 9 s.", "Together these used 2.4 vCPU-hours."]}}